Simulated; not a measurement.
{"formula": "C2H2KN9", "space_group": "P2_1/c", "property": "Bader charges", "method": {"name": "r²SCAN+rVV10, with Bader's analysis of the density", "program": "our DFT code", "known_error": "In our tests on over 100 crystals, our DFT code's and VASP's mean charges of an element differed by 0.01 e in the median, and by about 0.3 e at most, in perchlorates, where our DFT code's match a calculation with all the electrons."}, "notes": ["Sites are numbered by element in the order of the structure's list, and are given only where an element's atoms differ by 0.05 e or more.", "A Bader charge is not an oxidation state: in a salt it's usually smaller, and in an alloy it also counts how the atoms share the space.", "Our own script averages the atoms' charges, and gives any maximum of the density on a bond between two like atoms of a non-metal or metalloid to those atoms.", "The remaining notes are on the crystal's structure and ground state.", "The gap in r²SCAN+rVV10 is typically 20 to 30% too narrow, by our tests."], "values": {"mean_charges_e": {"K": 0.87, "C": 1.61, "N": -0.57, "H": 0.51}, "charges_of_unlike_sites_e": {"C1": 1.56, "C2": 1.65, "N1": -0.75, "N2": -0.18, "N3": -0.18, "N4": -0.75, "N5": -0.09, "N6": -0.98, "N7": -0.74, "N8": -1.35, "N9": -0.1}, "mean_basin_volumes_Å3": {"K": 19.4, "C": 5.1, "N": 14.0, "H": 2.7}}, "structure": {"cell": {"a": 7.731, "b": 11.837, "c": 7.179, "beta": 101.21}, "sites": [["K", "4e", 0.1431, 0.238, 0.0725], ["C", "4e", 0.1813, 0.5604, 0.1977], ["C", "4e", 0.4889, 0.6022, 0.1745], ["N", "4e", 0.0158, 0.595, 0.1847], ["N", "4e", 0.0634, 0.0056, 0.253], ["N", "4e", 0.0495, 0.0762, 0.7942], ["N", "4e", 0.2086, 0.0443, 0.7644], ["N", "4e", 0.2845, 0.7303, 0.0669], ["N", "4e", 0.3134, 0.6249, 0.1465], ["N", "4e", 0.4329, 0.1919, 0.3872], ["N", "4e", 0.4342, 0.0083, 0.2505], ["N", "4e", 0.4363, 0.7332, 0.5492], ["H", "4e", 0.3007, -0.0005, 0.2416], ["H", "4e", 0.5057, 0.5511, 0.6979]], "relaxed_in": "r²SCAN+rVV10", "starting_structure": "a measured one from the Crystallography Open Database"}, "ground_state": {"method": "r²SCAN+rVV10", "program": "our DFT code", "energy_above_hull_meV_per_atom": 220, "magnetic_order": "none"}, "run_times": {"this_property": ["Our DFT code, r²SCAN+rVV10 single point with Bader charges (56 atoms, 60 k-points): 30 s on 16 vCPUs (AMD EPYC)."]}}